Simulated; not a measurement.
{"formula": "SrNi2Si", "space_group": "P6_3/mmc", "property": "Bader charges", "method": {"name": "r²SCAN, with Bader's analysis of the density", "program": "our DFT code", "known_error": "In our tests on over 100 crystals, our DFT code's and VASP's mean charges of an element differed by 0.01 e in the median, and by about 0.3 e at most, in perchlorates, where our DFT code's match a calculation with all the electrons."}, "notes": ["A Bader charge is not an oxidation state: in a salt it's usually smaller, and in an alloy it also counts how the atoms share the space.", "Our own script averages the atoms' charges, and gives any maximum of the density on a bond between two like atoms of a non-metal or metalloid to those atoms.", "Electrons between the atoms, as in an electride, count as an atom's unless the density has a maximum there."], "values": {"mean_charges_e": {"Sr": 1.34, "Ni": -0.58, "Si": -0.19}, "mean_basin_volumes_Å3": {"Sr": 19.9, "Ni": 16.9, "Si": 19.5}}, "structure": {"cell": {"a": 4.007, "c": 10.517}, "sites": [["Sr", "2c", "1/3", "2/3", 0.25], ["Ni", "4f", "1/3", "2/3", 0.533], ["Si", "2a", 0, 0, 0]], "relaxed_in": "r²SCAN", "starting_structure": "a calculated one from the Alexandria database"}, "ground_state": {"method": "r²SCAN", "program": "our DFT code", "energy_above_hull_meV_per_atom": 13, "magnetic_order": "none"}, "notes_on_the_results": {"notes": ["The remaining notes are on the crystal's structure and ground state.", "The crystal lies 13 meV per atom above another structure of this formula, one from OQMD in space group Pmmn."]}, "run_times": {"this_property": ["Our DFT code, r²SCAN single point with Bader charges (8 atoms, 720 k-points): 33 s on 4 vCPUs (Intel Xeon)."]}}